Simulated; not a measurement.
{"formula": "Ti5Co", "space_group": "P6_3/mmc", "property": "magnetic ordering temperature, exchange couplings and magnons", "method": {"name": "r²SCAN linear response, with a classical Monte Carlo", "program": "The DFT code and UppASD 6.0.2"}, "notes": ["The spins are turned slightly, with all the electrons free to relax, and the energy is mapped on E = −Σ J e·e over pairs of unit vectors, so a positive J favours parallel spins.", "The response is on a k-mesh of 567 points, with 132 empty bands and a smearing of 0.1 eV.", "The Curie–Weiss temperature is much rougher than an ordering temperature, and can have the wrong sign where couplings compete.", "A coupling's neighbours are the number of such pairs that an atom of its first site has, on average.", "An element's sites are numbered as they come in the structure.", "The remaining notes are on the crystal's structure and ground state.", "r²SCAN puts the magnetic metals Cr, Fe and Co too low in energy beside many of their compounds, so one that has been made can seem unstable, most of all where that element is among its competing phases."], "caution": "Some of these results are doubtful; see the notes after them.", "values": {"curie_temperature_K": 53, "mean_field_temperature_K": 64, "curie_weiss_temperature_K": 64, "model_keeps_the_order": true, "magnon_bandwidth_meV": 120, "mean_spins_within_spheres_μB": {"Co": 0.4}, "chief_couplings": [{"pair": "Co–Co", "distance_Å": 3.65, "neighbours": 2, "J_meV": 2.49}, {"pair": "Co–Co", "distance_Å": 5.5, "neighbours": 6, "J_meV": 1.13}, {"pair": "Co–Co", "distance_Å": 6.6, "neighbours": 12, "J_meV": 0.25}, {"pair": "Co–Co", "distance_Å": 7.29, "neighbours": 2, "J_meV": 0.1}, {"pair": "Co–Co", "distance_Å": 9.14, "neighbours": 12, "J_meV": 0.1}, {"pair": "Co–Co", "distance_Å": 10.2, "neighbours": 12, "J_meV": 0.05}]}, "structure": {"cell": {"a": 5.502, "c": 7.293}, "sites": [["Ti", "4f", "1/3", "2/3", 0.0706], ["Ti", "6h", 0.8313, 0.6626, 0.25], ["Co", "2a", 0, 0, 0]], "relaxed_in": "r²SCAN", "starting_structure": "a calculated one from the Open Quantum Materials Database"}, "ground_state": {"method": "r²SCAN", "program": "dft", "energy_above_hull_meV_per_atom": 100, "magnetic_order": "ferromagnetic"}, "notes_on_the_results": {"notes": ["In this calculation it is a metal. The moment on Ti2 (0.10 μB) counts as induced, and not as a spin.", "All of one atom's couplings add up to: Co +16.6 meV. The model fades them out between 7 and 14 Å, and each sum is of the faded ones, though the chief couplings are given whole.", "In the model this order is stable against every small turn, so no spiral, canting or other order lies lower.", "Moments this small change their size as they turn, which the model leaves out, so the temperatures may be wrong by a factor of two or more.", "The magnons are from linear spin-wave theory without anisotropy, and the stiffness D of ħω = Dq² is 1800 meV Å². That is an exchange stiffness A of 0.80 pJ/m. The stiffness is for the crystal's own net moment, which is 0.26 times the sum of the model's spins. With the two so far apart, neither stiffness is given as a value. The higher magnons would be broadened by the electrons' spin flips. The model holds these small moments at a fixed size, so its magnons may be far off.", "The remaining notes are on the crystal's structure and ground state.", "Another structure of this formula, one from OQMD in space group Cmcm, lies 7 meV per atom below the crystal.", "DFT often gives a metal weak moments that the real one lacks, so this one's may not be real."]}, "run_times": {"this_property": ["r²SCAN single point (12 atoms, 100 k-points, spin-polarised, light settings): 19 s on 4 vCPUs (Intel Xeon).", "r²SCAN single point with exchange couplings (12 atoms, 567 k-points, spin-polarised): 25 min on 16 vCPUs (Intel Xeon).", "UppASD, classical Heisenberg Monte Carlo temperature scan with the model's ground state and spin waves (2 spins and 108 couplings per cell, supercells of some thousands of spins): 40 s on 16 vCPUs (Intel Xeon).", "Together these used 7.0 vCPU-hours."]}}